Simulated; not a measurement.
{"formula": "EuHgSn", "space_group": "P6_3mc", "property": "orbital make-up of the electronic states", "method": {"name": "r²SCAN, with Löwdin's projections of the states", "program": "our DFT code", "known_error": "In our tests on 61 crystals, our DFT code and VASP agreed within 0.05 eV on a centre and 1 point on a share nine times in ten, but another choice of orbitals often changes a share by 10 to 60% of itself, and typically moves a centre by 0.1 eV, or by 0.3 for an early metal's d and 0.7 for a metal's p."}, "notes": ["Our DFT code projects the states on free atoms' orbitals, made orthogonal by Löwdin's method, and our own script averages over energy, so counts and shares are approximate.", "A shell's centre is the mean energy of the middle 80% of its filled states, over all its element's atoms, and its marks are the means around their 10% and 90% points. Its count includes its share of the bonds, so a formally empty shell has one too.", "Energies are from the Fermi level, and states are counted down to −12 eV, or −17 for Eu 5d, Hg 5d, Sn 5s and Sn 5p. A shell may have gaps between its marks, so its centre is a mean and needn't be a level. Weight in a distant band can pull a mark far out, and the centre too.", "Densities of states are of both spins, and are converged to about 5%, except beside narrow peaks and in dips. Those at the Fermi level are averaged over about 0.1 eV, so beside a steep edge they take in its tail.", "The rest of the states lies in shells that aren't named, such as most elements' outer s, or in no orbital, as between the atoms. Most metals' empty p shells aren't projected on, so their neighbours' counts and shares take in part of that weight.", "The d shell of Eu is wide enough to take in part of the neighbours' states, so its weight in the filled states and at the Fermi level can be too high.", "These states are calculated without spin–orbit coupling, which would split Eu 4f, Hg 5d and Sn 5p.", "The remaining notes are on the crystal's structure and ground state.", "r²SCAN puts Eu's filled 4f levels too high, which narrows the gap of a compound of divalent Eu or closes it, and its volume can be 5% too small.", "r²SCAN can choose the wrong magnetic order in a metal."], "caution": "The crystal's structure or ground state is in some doubt; see the notes after the results.", "structure": {"cell": {"a": 4.919, "c": 7.916}, "sites": [["Eu", "2a", 0, 0, 0], ["Hg", "2b", "1/3", "2/3", 0.1946], ["Sn", "2b", "1/3", "2/3", 0.7841]], "relaxed_in": "r²SCAN", "starting_structure": "a calculated one from the Materials Project"}, "values": {"filled_shells": {"Eu 5d": {"electrons_per_atom": 1.8, "centre_eV": -3.28, "lower_mark_eV": -8.2, "upper_mark_eV": -0.8}, "Eu 4f": {"electrons_per_atom": 6.9, "centre_eV": -0.46, "lower_mark_eV": -0.5, "upper_mark_eV": -0.4}, "Hg 5d": {"electrons_per_atom": 9.9, "centre_eV": -8.02, "lower_mark_eV": -8.5, "upper_mark_eV": -7.5}, "Sn 5s": {"electrons_per_atom": 1.4, "centre_eV": -7.69, "lower_mark_eV": -9.3, "upper_mark_eV": -4.1}, "Sn 5p": {"electrons_per_atom": 3.2, "centre_eV": -2.44, "lower_mark_eV": -6.3, "upper_mark_eV": -1.0}}, "states_at_the_fermi_level_per_eV_per_atom": 0.14, "mean_states_per_eV_per_atom_in_ranges_from_the_fermi_level": {"−1.5 to 0 eV": 1.85, "−0.3 to 0 eV": 0.25, "0 to 0.3 eV": 0.16, "0 to 1.5 eV": 0.5}, "shares_at_the_fermi_level_percent": {"Eu 5d": 35, "Eu 4f": 24, "Sn 5p": 24, "Hg 5d": 2, "Sn 5s": 2, "the rest": 13}, "states_at_the_fermi_level_per_eV_per_atom_of_its_element": {"Eu 5d": 0.14, "Eu 4f": 0.099, "Hg 5d": 0.009, "Sn 5s": 0.008, "Sn 5p": 0.098}}, "ground_state": {"method": "r²SCAN", "program": "our DFT code", "energy_above_hull_meV_per_atom": 0, "magnetic_order": "ferromagnetic", "kind_of_order_is_decided_in_this_method": false}, "notes_on_the_results": {"notes": ["Within 1.5 eV of the Fermi level the density of states, per eV and atom and averaged over about 0.1 eV, is highest (10.20) at −0.45 eV. It stays above half of that from −0.58 to −0.33 eV. Within 1.5 eV of the Fermi level it is lowest (0.13) at −0.05 eV.", "The remaining notes are on the crystal's structure and ground state.", "Learned potentials relaxed some other structures of this formula and put them higher, and DFT didn't calculate them, so one may still be lower.", "The magnetic order is undecided, since the lowest states are too close to rank with confidence.", "Spin–orbit coupling takes the ground state's density of states at the Fermi level from 0.14 to 0.18 per eV per atom."]}, "run_times": {"this_property": ["Our DFT code, r²SCAN single point with density of states (6 atoms, 320 k-points, 2,304-point k-mesh for the density of states, spin-polarised): 39 s on 16 vCPUs (AMD EPYC)."]}}